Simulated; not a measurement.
{"formula": "Y2Rh4GaGe3", "space_group": "P-4m2", "property": "optical response and colour of a metal", "method": {"name": "r²SCAN", "program": "dft", "known_error": "In our tests on 21 metals, its reflectance near 633 nm missed the measured one by 4 percentage points in the median, but by 19 to 28 in copper, TiN and AuAl₂, and in an earlier test by 38 in VN."}, "notes": ["The spectrum is that of independent particles, without local fields or spin–orbit coupling. The free electrons' damping isn't calculated, but taken as 0.1 eV. The transitions between bands are smeared by 0.1 eV, and their lifetimes, which would smooth peaks and dips, are left out.", "A reflectance is a flat surface's at normal incidence, and the colour is that of its mirror reflection in daylight. They and ε are means over polarisations. The film is free-standing and has that mean ε, and the sunlight is AM1.5G. The sphere is far smaller than the wavelength, and a value for a range is a mean over photon energy.", "The lowest plasmon is taken as the first energy at which ε₁ rises through zero with an ε₂ under 2, or under 5 if that zero is sharp. The strongest peak of energy loss can lie far higher. Over 8 eV ε₁ often grazes zero, so the plasmon can be many eV wide, and another zero could have counted. Its energy hasn't been tested against measurement."], "structure": {"cell": {"a": 4.164, "c": 10.101}, "sites": [["Y", "2g", 0, 0.5, 0.2532], ["Rh", "1a", 0, 0, 0], ["Rh", "1b", 0.5, 0.5, 0], ["Rh", "2g", 0, 0.5, 0.6328], ["Ga", "1c", 0.5, 0.5, 0.5], ["Ge", "1d", 0, 0, 0.5], ["Ge", "2g", 0, 0.5, 0.8697]], "relaxed_in": "r²SCAN", "starting_structure": "a calculated one from the Alexandria database"}, "values": {"unscreened_plasma_energy_of_free_electrons_eV": 4.11, "least_unscreened_plasma_energy_over_polarisations_eV": 2.91, "polarisation_of_plasmon_and_onset": "across c", "lowest_plasmon_eV": 17.51, "interband_onset_eV": null, "reflectance_percent": {"450 nm": 46, "550 nm": 49, "633 nm": 53, "650 nm": 53}, "permittivity_at_633_nm": {"ε1": -1.4, "ε2": 14}, "interband_ε2": {"0.5 eV": 70, "0.75 eV": 49, "1 eV": 35, "1.25 eV": 24, "1.5 eV": 19, "2 eV": 14, "3 eV": 9.6, "5 eV": 6.8}, "plasmonic_quality_−ε1/ε2_at_633_nm": 0.09, "colour_CIELAB": {"L*": 76, "a*": 0, "b*": 3, "C*": 3}, "sunlight_absorbed_by_an_opaque_piece_percent": 41, "daylight_through_a_10_nm_film_percent": 30, "width_of_hyperbolic_range_eV": 0.0, "absorption_of_a_small_sphere_in_water_um2_per_um3": {"400 to 700 nm": 21, "700 to 1350 nm": 6.2}, "mean_interband_ε2_from_800_to_2500_nm": 37}, "ground_state": {"method": "r²SCAN", "program": "dft", "energy_above_hull_meV_per_atom": 24, "magnetic_order": "none"}, "notes_on_the_results": {"notes": ["The free electrons' plasma energy is 4.11 eV (4.6 across c and 2.9 along c). The plasmon is given for light polarised across c, where the crystal conducts best. That polarisation's ε₁ first rises through zero at 1.76 eV, but with an ε₂ of 15 that is too damped to count as a plasmon. The lowest zero that is sharp, or has little loss, is the plasmon at 17.51 eV.", "For light polarised across c, the ε₂ of the transitions between bands is already over 1 at 0.3 eV, the lowest energy that is looked at, so no onset is given. A clear window, in which it stays under 1 just above the plasmon, is looked for only where the plasmon lies under 5 eV.", "At 633 nm, by axis, ε is 0.79 + 17i across c and −5.6 + 9.0i along c. Depending on the polarisation, it reflects 50% across c and 57% along c, a contrast of 7 points.", "The absorption of a small sphere of it in water has no strong, clear peak between 0.5 and 5 eV, but rises to 54 μm² per μm³ by 5 eV. The sphere's plasmon needs ε₁ near −3.5 and a small ε₂.", "From 4.83 eV to 6.11 eV, ε₁ is negative for one polarisation and positive for another, and that is the widest of several such stretches. But to count as hyperbolic it has to be larger in size than ε₂ in both, and no such range is 0.05 eV wide. Within that stretch it comes nearest at 5.08 eV, where ε is 1.9 + 5.8i across c and −1.3 + 8.2i along c."]}, "run_times": {"this_property": ["r²SCAN single point with independent-particle optics (10 atoms, 384 k-points, 192-point k-mesh for the optics, 158 bands, k·p interpolation between the k-points): 2.2 min on 4 vCPUs (AMD EPYC)."]}}